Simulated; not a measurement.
{"formula": "Ba2BiSbO6", "space_group": "C2/m", "property": "phonon spectrum", "method": {"name": "harmonic phonons by finite displacements in r²SCAN", "program": "The DFT code for the forces and phonopy 4.13 for the interpolation, with our own scripts for the force constants and sums", "known_error": "In our tests of r²SCAN on insulators without moments, the highest optical frequency at Γ, without any longitudinal shift, was typically 1.3% from the measured one (91 crystals) and the entropy at 298 K 1.2% (62), with nine in ten within about 6 and 4%, but one soft polar mode was 30% too low."}, "notes": ["The force constants are from frozen waves at 6 distinct wavevectors, on a superlattice that is at least 12 Å across.", "The LO–TO splitting is from Born charges and ε∞ found by perturbation theory with r²SCAN.", "The sums over the modes are given whether or not the crystal survives to each temperature, and leave out anharmonicity and thermal expansion.", "An instability between the calculated wavevectors could be missed, as could a weak one to a uniform strain.", "The Debye temperature is that of a Debye spectrum with the same mean frequency, and can lie far from the usual one, which rests on the sound waves.", "Wavevectors q are in the reciprocal axes of the conventional cell.", "The vibrations are calculated without spin–orbit coupling, which can shift them with such heavy atoms.", "The remaining notes are on the crystal's structure and ground state.", "With spin–orbit coupling a gap in r²SCAN is usually too narrow, so it needn't be nearer the real one than the gap without."], "caution": "Some of these results are doubtful; see the notes after them.", "structure": {"cell": {"a": 10.465, "b": 6.041, "c": 6.094, "beta": 125.32}, "sites": [["Ba", "4i", 0.2489, 0, 0.7459], ["Bi", "2a", 0, 0, 0], ["Sb", "2d", 0, 0.5, 0.5], ["O", "4i", 0.2692, 0, 0.2141], ["O", "8j", 0.0294, 0.2666, 0.2999]], "relaxed_in": "r²SCAN", "starting_structure": "a measured one from the Crystallography Open Database"}, "values": {"has_imaginary_modes": false, "highest_frequency_cm-1": 688, "optical_frequencies_at_gamma_cm-1": [45, 50, 101, 101, 102, 106, 106, 115, 141, 142, 148, 152, 207, 218, 249, 301, 305, 311, 335, 340, 353, 504, 506, 513, 525, 525, 684], "frequencies_at_zone_boundary_cm-1": {"q = (0, 0, 1/2)": [37, 65, 71, 73, 79, 85, 93, 94, 123, 130, 148, 150, 151, 161, 183, 200, 249, 269, 309, 315, 321, 330, 375, 399, 402, 404, 577, 578, 657, 683], "q = (1, 0, 0)": [37, 64, 67, 69, 86, 94, 96, 101, 108, 117, 128, 130, 144, 154, 192, 225, 246, 247, 310, 319, 329, 330, 387, 389, 503, 505, 513, 527, 647, 677], "q = (1/2, 1/2, 0)": [43, 58, 73, 79, 84, 95, 98, 115, 136, 138, 138, 151, 152, 156, 178, 233, 239, 256, 314, 323, 324, 338, 366, 389, 399, 405, 577, 580, 655, 683], "q = (1, 0, 1/2)": [45, 50, 69, 77, 83, 86, 91, 117, 121, 135, 138, 149, 149, 167, 182, 198, 247, 265, 309, 316, 324, 335, 376, 398, 402, 404, 575, 579, 656, 684], "q = (1/2, 1/2, 1/2)": [63, 63, 72, 75, 79, 91, 92, 95, 99, 131, 132, 137, 140, 166, 178, 226, 234, 255, 315, 320, 323, 324, 386, 392, 504, 507, 511, 528, 651, 675]}, "dispersion_cm-1": {"(ζ, 0, 0)": {"ζ = 0": [0, 0, 0, 45, 50, 101, 101, 102, 106, 112, 115, 141, 148, 152, 207, 213, 218, 251, 301, 310, 335, 340, 353, 372, 504, 513, 525, 525, 645, 684], "ζ = 1/2*": [17, 53, 75, 77, 79, 88, 88, 95, 111, 112, 116, 152, 155, 171, 183, 218, 234, 251, 306, 318, 332, 346, 363, 373, 480, 498, 509, 523, 665, 681], "ζ = 1": [37, 64, 67, 69, 86, 94, 96, 101, 108, 117, 128, 130, 144, 154, 192, 225, 246, 247, 310, 319, 329, 330, 387, 389, 503, 505, 513, 527, 647, 677]}, "(0, ζ, 0)": {"ζ = 0": [0, 0, 0, 45, 50, 101, 101, 106, 106, 112, 115, 142, 148, 152, 202, 211, 227, 249, 305, 311, 335, 340, 353, 364, 506, 513, 525, 525, 646, 684], "ζ = 1/2*": [46, 56, 67, 74, 93, 98, 101, 106, 120, 127, 142, 146, 156, 156, 174, 238, 241, 244, 307, 315, 326, 343, 369, 381, 410, 496, 502, 591, 666, 680], "ζ = 1": [37, 64, 67, 69, 86, 94, 96, 101, 108, 117, 128, 130, 144, 154, 192, 225, 246, 247, 310, 319, 329, 330, 387, 389, 503, 505, 513, 527, 647, 677]}, "(0, 0, ζ)": {"ζ = 0": [0, 0, 0, 45, 50, 101, 101, 102, 106, 108, 116, 141, 144, 152, 207, 218, 218, 250, 301, 307, 335, 340, 353, 378, 504, 510, 525, 525, 648, 684], "ζ = 1/4*": [38, 39, 66, 73, 76, 83, 91, 100, 110, 114, 117, 144, 149, 159, 205, 207, 233, 257, 302, 309, 331, 338, 367, 391, 438, 445, 563, 565, 650, 686], "ζ = 1/2": [37, 65, 71, 73, 79, 85, 93, 94, 123, 130, 148, 150, 151, 161, 183, 200, 249, 269, 309, 315, 321, 330, 375, 399, 402, 404, 577, 578, 657, 683]}}, "density_of_states": {"bin_width_cm-1": 40, "percent_of_modes": [1, 13, 16, 14, 5, 5, 5, 6, 7, 6, 2, 2, 3, 3, 3, 0, 5, 2]}, "mean_frequency_cm-1": 258, "mean_frequency_by_element_cm-1": {"Ba": 95, "Bi": 111, "Sb": 238, "O": 340}, "debye_temperature_of_the_mean_frequency_K": 495, "widest_gap_cm-1": 54, "branch_groups": [{"branches": 18, "range_cm-1": [0, 269], "kinetic_energy_percent": {"O": 41, "Ba": 33, "Bi": 16}}, {"branches": 10, "range_cm-1": [299, 591], "kinetic_energy_percent": {"O": 86, "Sb": 13}}, {"branches": 2, "range_cm-1": [645, 688], "kinetic_energy_percent": {"O": 97}}], "zero_point_energy_meV_per_atom": 47.9, "vibrational_free_energy_meV_per_atom": {"50 K": 47, "100 K": 44, "200 K": 28, "298 K": 3, "600 K": -113, "1000 K": -325}, "vibrational_entropy_J_per_K_mol_atoms": {"50 K": 3.5, "100 K": 9.8, "200 K": 20.5, "298 K": 28.4, "600 K": 44.3, "1000 K": 56.7}, "isochoric_heat_capacity_J_per_K_mol_atoms": {"50 K": 6.3, "100 K": 12.2, "200 K": 18.4, "298 K": 21.2, "600 K": 23.8, "1000 K": 24.5}, "isochoric_specific_heat_at_298_K_J_per_g_K": 0.303, "mean_on_site_force_constant_N_per_m": {"Ba": 88, "Bi": 192, "Sb": 531, "O": 139}, "rms_displacement_along_one_axis_at_298_K_Å": null, "rms_displacement_along_one_axis_at_0_K_Å": null, "rms_displacement_by_axis_at_298_K_Å": null}, "ground_state": {"method": "r²SCAN", "program": "dft", "energy_above_hull_meV_per_atom": 0, "magnetic_order": "none"}, "notes_on_the_results": {"notes": ["No mode is imaginary at the wavevectors that were calculated. Between them the interpolation dips to 8i cm⁻¹ in a few modes, which is probably its own error.", "The optical frequencies at Γ are without the shift of the longitudinal modes, which takes none above the highest.", "The zone's boundary is listed only where a wave doubles the cell. The softest mode there has 48% of its kinetic energy on Ba, 32% on Bi and 20% on O. O moves furthest.", "The displacements are unsettled and may be far off, and the sums at 50 to 200 K are less sure than the rest, since they rest on the longest waves, which the interpolation makes too soft.", "The dispersion's lines are in the reciprocal axes of the conventional cell, and run from Γ up to the wave that doubles the primitive cell. A point with * is interpolated, which is least sure for the lowest branches, and can make a real mode imaginary. At ζ = 0 the longitudinal modes have their shift for that direction. Here the interpolation may well make the lowest modes too soft.", "The remaining notes are on the crystal's structure and ground state.", "Without spin–orbit coupling, a wide gap in r²SCAN of an oxide of Bi is typically within about 10% of the measured edge of absorption."]}, "run_times": {"this_property": ["r²SCAN single point, 23 runs (10 atoms, 192 k-points): 33 to 48 s each on 4 vCPUs (AMD EPYC), summing to 14 min.", "r²SCAN single point, 62 runs (20 atoms, 96 k-points): 11 to 50 s each on 16 vCPUs, summing to 20 min.", "r²SCAN DFPT permittivity and Born charges with their ground state (10 atoms, 4×4×4 k-mesh, further k-points of its own for the field's response): 17 s on 16 vCPUs (AMD EPYC).", "phonopy, phonon spectrum and thermal properties from given force constants (10 atoms): 4 s on 4 vCPUs (AMD EPYC).", "phonopy, phonon density of states from given force constants (10 atoms): 2 s on 4 vCPUs (AMD EPYC).", "phonopy, phonon dispersion from given force constants (10 atoms): 2 s on 4 vCPUs (AMD EPYC).", "Together these used 6.2 vCPU-hours."]}}